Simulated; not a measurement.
{"series": "Fluorite oxides with 4 Y on cation sites and 2 anion vacancies, in a cell of 32 formula units, as a (111) film at -2% strain", "what_changes": "the host", "about": "These values are gathered from the members' own records, and the series may have further members that aren't given here. A pair of members is compared in the methods that have both. The methods disagree on it if two put it in opposite orders, each by more than any stated margin, and it's otherwise too close to tell if one is within that margin. Signs are counted likewise. A percentage is null where the mean size is within the margin. Agreement between methods doesn't show that they're right.", "quantities": [{"quantity": "the tetragonal (P4₂/nmc) phase's energy over that of the polar phase in the film's named orientation, in meV per formula unit", "methods_and_checks": ["DFT, from structures that the learned potential PET-MAD proposed. Each semilocal functional has its own relaxations, and any other method is a single point on those of r²SCAN+rVV10. A film is a bulk cell, strained from its own composition's stress-free polar phase. This phase takes its lowest orientation on that plane in r²SCAN+rVV10, while the polar one that it's set against isn't turned. The other methods mostly keep that orientation, which needn't be their lowest. The nearest checks against measurements follow, for r²SCAN+rVV10. The tetragonal phase's energy over the monoclinic's at 0 K, against the heats of that change in hot HfO2 and ZrO2: 28% too high on 2 values (mark 30%); the change is 98% off. This missed our marks. Whether the dopants with which one lab found a high remanent polarisation (Y, La, Sr, Ba, Nd, Sm and Er) favour polar over monoclinic HfO2, at 6.25%, more than those with a low one (Al, Ga, In, Mg, Co and Ni): 42 of 42 pairs go the right way. This met our marks. The order within either group wasn't tested. Which way HfO2's phases move with more Y, Sr, Ba, Mg or Ce, against experiment: 5 of 6 go the right way. This met our marks. The wrong one is Mg's."], "members": [{"member": "Hf0.5Zr0.5O2", "r²SCAN": -16.7, "PBEsol": -24.0, "LDA": -41.9, "HSE06": -21.6}, {"member": "HfO2", "note": "Its own record lists a doubt. The cell that is listed as tetragonal is so only on average. It has distorted with the cell's own period, and only 67% of the Hf and Zr that could have eight bonds keep them. An undistorted tetragonal phase would lie higher.", "r²SCAN": -13.7, "PBEsol": -19.1, "LDA": -32.5, "HSE06": -21.9}, {"member": "ZrO2", "note": "No value, as the polar phase relaxed to a structure nearer to the tetragonal phase."}]}, {"quantity": "the best-oriented polar phase's energy over that of the polar phase in the film's named orientation, in meV per formula unit", "methods_and_checks": ["DFT, from structures that the learned potential PET-MAD proposed. Each semilocal functional has its own relaxations, and any other method is a single point on those of r²SCAN+rVV10. A film is a bulk cell, strained from its own composition's stress-free polar phase. This phase takes its lowest orientation on that plane in r²SCAN+rVV10, while the polar one that it's set against isn't turned. The other methods mostly keep that orientation, which needn't be their lowest. The nearest checks against measurements follow, for r²SCAN+rVV10. The tetragonal phase's energy over the monoclinic's at 0 K, against the heats of that change in hot HfO2 and ZrO2: 28% too high on 2 values (mark 30%); the change is 98% off. This missed our marks. Whether the dopants with which one lab found a high remanent polarisation (Y, La, Sr, Ba, Nd, Sm and Er) favour polar over monoclinic HfO2, at 6.25%, more than those with a low one (Al, Ga, In, Mg, Co and Ni): 42 of 42 pairs go the right way. This met our marks. The order within either group wasn't tested. Which way HfO2's phases move with more Y, Sr, Ba, Mg or Ce, against experiment: 5 of 6 go the right way. This met our marks. The wrong one is Mg's."], "members": [{"member": "Hf0.5Zr0.5O2", "r²SCAN+rVV10": -0.2, "r²SCAN": -0.3, "PBEsol": -0.3, "LDA": -0.4, "HSE06": -0.4}, {"member": "HfO2", "r²SCAN+rVV10": -0.2, "r²SCAN": -0.2, "PBEsol": -0.3, "LDA": -0.4, "HSE06": -0.3}, {"member": "ZrO2", "note": "No value, as the polar phase relaxed to a structure nearer to the tetragonal phase."}], "agreement": {"margin": 2.0, "all methods": {"on_each_member's_sign": {"agree": 0, "disagree": 0, "too_close_to_tell": 2}, "on_each_pair's_order": {"agree": 0, "disagree": 0, "too_close_to_tell": 1}}, "r²SCAN against r²SCAN+rVV10": {"on_each_member's_sign": {"agree": 0, "disagree": 0, "too_close_to_tell": 2}, "on_each_pair's_order": {"agree": 0, "disagree": 0, "too_close_to_tell": 1}, "mean_difference": -0.05, "mean_absolute_difference_as_percent_of_the_mean_size": null, "mean_absolute_difference_in_changes_between_members_as_percent_of_their_mean_size": null}, "PBEsol against r²SCAN+rVV10": {"on_each_member's_sign": {"agree": 0, "disagree": 0, "too_close_to_tell": 2}, "on_each_pair's_order": {"agree": 0, "disagree": 0, "too_close_to_tell": 1}, "mean_difference": -0.1, "mean_absolute_difference_as_percent_of_the_mean_size": null, "mean_absolute_difference_in_changes_between_members_as_percent_of_their_mean_size": null}, "LDA against r²SCAN+rVV10": {"on_each_member's_sign": {"agree": 0, "disagree": 0, "too_close_to_tell": 2}, "on_each_pair's_order": {"agree": 0, "disagree": 0, "too_close_to_tell": 1}, "mean_difference": -0.2, "mean_absolute_difference_as_percent_of_the_mean_size": null, "mean_absolute_difference_in_changes_between_members_as_percent_of_their_mean_size": null}, "HSE06 against r²SCAN+rVV10": {"on_each_member's_sign": {"agree": 0, "disagree": 0, "too_close_to_tell": 2}, "on_each_pair's_order": {"agree": 0, "disagree": 0, "too_close_to_tell": 1}, "mean_difference": -0.15, "mean_absolute_difference_as_percent_of_the_mean_size": null, "mean_absolute_difference_in_changes_between_members_as_percent_of_their_mean_size": null}}}, {"quantity": "the polar phase's gap, in eV", "methods_and_checks": ["DFT, from structures that the learned potential PET-MAD proposed. Each semilocal functional has its own relaxations, and any other method is a single point on those of r²SCAN+rVV10. A film is a bulk cell, strained from its own composition's stress-free polar phase. The gap counts a defect's level. The nearest checks against measurements follow. The HSE06 gap, against a film of Hf0.5Zr0.5O2: 6% too high on 1 value (mark 10%). This met our marks."], "members": [{"member": "Hf0.5Zr0.5O2", "r²SCAN+rVV10": 4.24, "r²SCAN": 4.28, "PBEsol": 3.79, "LDA": 3.78, "HSE06": 5.37}, {"member": "HfO2", "r²SCAN+rVV10": 4.33, "r²SCAN": 4.4, "PBEsol": 3.89, "LDA": 3.86, "HSE06": 5.49}, {"member": "ZrO2", "note": "No value, as the polar phase relaxed to a structure nearer to the tetragonal phase."}], "agreement": {"margin": 0.03, "all methods": {"on_each_member's_sign": {"agree": 2, "disagree": 0}, "on_each_pair's_order": {"agree": 1, "disagree": 0}}, "r²SCAN against r²SCAN+rVV10": {"on_each_member's_sign": {"agree": 2, "disagree": 0}, "on_each_pair's_order": {"agree": 1, "disagree": 0}, "mean_difference": 0.055, "mean_absolute_difference_as_percent_of_the_mean_size": 1.3, "mean_absolute_difference_in_changes_between_members_as_percent_of_their_mean_size": 33.3}, "PBEsol against r²SCAN+rVV10": {"on_each_member's_sign": {"agree": 2, "disagree": 0}, "on_each_pair's_order": {"agree": 1, "disagree": 0}, "mean_difference": -0.445, "mean_absolute_difference_as_percent_of_the_mean_size": 10.4, "mean_absolute_difference_in_changes_between_members_as_percent_of_their_mean_size": 11.1}, "LDA against r²SCAN+rVV10": {"on_each_member's_sign": {"agree": 2, "disagree": 0}, "on_each_pair's_order": {"agree": 1, "disagree": 0}, "mean_difference": -0.465, "mean_absolute_difference_as_percent_of_the_mean_size": 10.9, "mean_absolute_difference_in_changes_between_members_as_percent_of_their_mean_size": 11.1}, "HSE06 against r²SCAN+rVV10": {"on_each_member's_sign": {"agree": 2, "disagree": 0}, "on_each_pair's_order": {"agree": 1, "disagree": 0}, "mean_difference": 1.15, "mean_absolute_difference_as_percent_of_the_mean_size": 26.7, "mean_absolute_difference_in_changes_between_members_as_percent_of_their_mean_size": 33.3}}}]}